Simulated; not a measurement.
{"material": "monolayer HfS₂ on TiN(100)", "family": "contacts to monolayer semiconductors", "design": {"channel": "HfS2", "contact": "TiN", "face": null}, "system": "monolayer HfS₂ on TiN(100)", "channel": "HfS₂", "contact": "TiN", "contact_structure": "rock salt", "contact_face": "(100)", "method": "One unstrained sheet on a slab of the contact, relaxed in r²SCAN+rVV10 by our DFT code, with 0.1 eV of Gaussian smearing, from a structure that the learned potential PET-MAD had chosen and relaxed. The free sheet's HSE06 band edges, with spin–orbit shifts from r²SCAN in VASP, are placed by the electrostatic potential at the sheet's innermost atoms. The values are the cells' weighted mean.", "check_against_measurements": {"summary": "Against published spectra of 18 monolayers on clean conductors (such as those of Bruix et al.), hole barriers were 0.20 eV off (root mean square, and 0.64 at worst), and the change from one channel to another 0.13 eV off, while three monolayer transistors' electron barriers (Xing et al. and Liu et al.) were 0.16 to 0.63 eV under the calculated ones. The change from one contact to another is much less sure: in those spectra it was 0.23 eV off, no better than predicting no change (0.20), and in devices, mostly of thicker flakes that were calculated as one sheet, it was 0.34 eV off against 0.42, a gain that rests on one laboratory's series, with only 5 of 14 large calculated changes measured at half their size or more. One more measured contact gave no result, as its relaxation didn't settle. A later comparison, with one spectrum each of MoSSe, WSSe, PtTe₂, phosphorene, arsenene and PbI₂ (such as that of Sakano et al.), was worse: their hole barriers were 0.38 eV off (0.73 for phosphorene), and a change of channel 0.41 eV, against 0.73 for predicting none. Beyond those, only the dichalcogenides of Mo and W, PtSe₂, InSe and GaSe were compared. The other properties, the metallic compounds and most of the other contacts weren't.", "properties": {"electron barrier": {"bar": "missed, with an error of 0.23 eV in a change of contact in spectra, against 0.20 for predicting no change, though it met the bar in devices and, over all the spectra, for a change of channel", "least_change_taken_as_resolved": "0.45 eV"}, "hole barrier": {"bar": "missed, with an error of 0.23 eV in a change of contact in spectra, against 0.20 for predicting no change, though it met the bar in devices and, over all the spectra, for a change of channel", "least_change_taken_as_resolved": "0.45 eV"}}, "failed": {"a barrier's change between two contacts, against spectra": "an error in a change of 0.23 eV, against a bar of 0.40 and 0.20 for predicting no change, though it beat that against devices"}}, "limits": "This is an ideal, clean and static contact to an undoped sheet, unlike a metal that is evaporated straight onto one. The free sheet's edges are moved rigidly, which leaves out the contact's screening of the gap and the mixing of their states. Barriers read from transistors can be far lower. Only pure Fe, Co and Ni have spin, and no charge density wave is looked for, though a contact's free top layer can relax into one. The sheet can shift one thin slab's work function by up to about 0.3 eV.", "caution": "Some of these results are doubtful; see the notes after them.", "definitions": "The electron barrier is the sheet's conduction edge less the Fermi level, and the hole barrier the Fermi level less its valence edge. The spacing is between the two facing planes of atoms. The work of separation parts the two without letting either relax.", "free_sheet": {"structure": "1T", "lattice_A": [3.633, 3.633], "ionisation_energy_eV": 6.946, "electron_affinity_eV": 4.893}, "values": {"electron_barrier_eV": 0.234, "hole_barrier_eV": 1.819, "work_function_of_slab_underside_eV": 2.884, "vacuum_level_change_on_adding_sheet_eV": 2.154, "rigid_work_of_separation_J_per_m2": 0.944, "spacing_between_outer_planes_A": 2.786}, "cells": [{"contact_thickness": "5 planes", "contact_strains": [0.032, -0.007], "area_A2": 137.18, "weight": 0.5, "values": {"electron_barrier_eV": 0.237, "hole_barrier_eV": 1.816, "work_function_of_slab_underside_eV": 2.878, "vacuum_level_change_on_adding_sheet_eV": 2.165, "rigid_work_of_separation_J_per_m2": 0.945, "spacing_between_outer_planes_A": 2.776}, "largest_force_eV_per_A": 0.037, "structure_from_learned_potential": {"cell_A": [[0.0, 12.586, 0.0], [-10.9, -6.293, 0.0], [0.0, 0.0, 28.322]], "symbols": ["Hf", "S", "S", "Hf", "S", "S", "Hf", "S", "S", "Hf", "S", "S", "Hf", "S", "S", "Hf", "S", "S", "Hf", "S", "S", "Hf", "S", "S", "Hf", "S", "S", "Hf", "S", "S", "Hf", "S", "S", "Hf", "S", "S", "Ti", "Ti", "Ti", "Ti", "Ti", "Ti", "Ti", "Ti", "Ti", "Ti", "Ti", "Ti", "Ti", "Ti", "Ti", "N", "N", "N", "N", "N", "N", "N", "N", "N", "N", "N", "N", "N", "N", "N", "Ti", "Ti", "Ti", "Ti", "Ti", "Ti", "Ti", "Ti", "Ti", "Ti", "Ti", "Ti", "Ti", "Ti", "Ti", "N", "N", "N", "N", "N", "N", "N", "N", "N", "N", "N", "N", "N", "N", "N", "Ti", "Ti", "Ti", "Ti", "Ti", "Ti", "Ti", "Ti", "Ti", "Ti", "Ti", "Ti", "Ti", "Ti", "Ti", "N", "N", "N", "N", "N", "N", "N", "N", "N", "N", "N", "N", "N", "N", "N", "Ti", "Ti", "Ti", "Ti", "Ti", "Ti", "Ti", "Ti", "Ti", "Ti", "Ti", "Ti", "Ti", "Ti", "Ti", "N", "N", "N", "N", "N", "N", "N", "N", "N", "N", "N", "N", "N", "N", "N", "Ti", "Ti", "Ti", "Ti", "Ti", "Ti", "Ti", "Ti", "Ti", "Ti", "Ti", "Ti", "Ti", "Ti", "Ti", "N", "N", "N", "N", "N", "N", "N", "N", "N", "N", "N", "N", "N", "N", "N"], "positions_A": [[-18.968, 1.35, 19.904], [-18.986, 3.481, 21.28], [-17.162, 2.402, 18.437], [-15.38, 1.349, 19.919], [-15.377, 3.497, 21.278], [-13.606, 2.401, 18.429], [-17.187, 4.53, 19.837], [-17.193, 6.623, 21.225], [-15.361, 5.58, 18.317], [-19.046, 7.64, 19.812], [-19.021, 9.702, 21.272], [-17.221, 8.675, 18.314], [-13.557, 4.524, 19.846], [-13.55, 6.618, 21.24], [-11.694, 5.558, 18.362], [-15.361, 7.642, 19.792], [-15.369, 9.686, 21.273], [-13.492, 8.676, 18.325], [-17.19, 10.752, 19.875], [-17.182, 12.849, 21.322], [-15.376, 11.797, 18.431], [-9.926, 4.49, 19.864], [-9.909, 6.584, 21.291], [-8.078, 5.523, 18.422], [-11.69, 7.64, 19.84], [-11.719, 9.721, 21.278], [-9.837, 8.686, 18.388], [-13.553, 10.758, 19.875], [-13.567, 12.856, 21.315], [-11.775, 11.824, 18.409], [-9.917, 10.795, 19.857], [-9.932, 12.891, 21.271], [-8.146, 11.859, 18.337], [-11.785, 13.934, 19.884], [-11.759, 16.05, 21.281], [-10.013, 14.978, 18.361], [-0.031, -0.012, 15.411], [-0.009, 4.199, 15.396], [-2.209, 2.107, 15.441], [-4.365, -0.027, 15.43], [-6.546, -2.115, 15.388], [-8.758, -4.196, 15.406], [0.044, 8.393, 15.417], [-2.156, 6.295, 15.395], [-4.361, 4.216, 15.402], [-6.523, 2.109, 15.447], [-8.692, -0.018, 15.419], [-2.171, 10.474, 15.39], [-4.351, 8.388, 15.389], [-6.552, 6.298, 15.391], [-8.711, 4.206, 15.399], [-6.535, 4.213, 15.503], [-6.55, 8.382, 15.469], [-8.739, 6.305, 15.486], [0.007, 10.482, 15.494], [-2.158, 8.384, 15.475], [-4.355, 6.314, 15.477], [-6.528, -0.008, 15.505], [-8.724, -2.112, 15.492], [-0.029, 2.096, 15.493], [-2.196, -0.005, 15.502], [-4.358, -2.124, 15.491], [-8.691, 2.098, 15.5], [0.026, 6.3, 15.494], [-2.184, 4.208, 15.501], [-4.364, 2.101, 15.509], [-8.72, 6.293, 13.38], [-8.72, -2.098, 13.38], [0.0, 2.098, 13.38], [-2.18, 0.0, 13.38], [-4.36, -2.098, 13.38], [-6.54, 8.391, 13.38], [-8.72, 2.098, 13.38], [0.0, 6.293, 13.38], [-2.18, 4.195, 13.38], [-4.36, 2.098, 13.38], [-6.54, 0.0, 13.38], [-10.9, 4.195, 13.38], [-2.18, 8.391, 13.38], [-4.36, 6.293, 13.38], [-6.54, 4.195, 13.38], [-4.36, 4.195, 13.39], [-4.36, 8.391, 13.39], [-6.54, 6.293, 13.39], [-8.72, 4.195, 13.39], [-10.9, 2.098, 13.39], [-2.18, 6.293, 13.39], [-4.36, 0.0, 13.39], [-6.54, -2.098, 13.39], [-8.72, -4.195, 13.39], [-10.9, -6.293, 13.39], [-2.18, 10.488, 13.39], [-6.54, 2.098, 13.39], [-8.72, 0.0, 13.39], [-10.9, -2.098, 13.39], [-2.18, 2.098, 13.39], [-6.54, 6.293, 11.271], [-6.54, -2.098, 11.271], [-8.72, -4.195, 11.271], [-10.9, -6.293, 11.271], [-2.18, 10.488, 11.271], [-4.36, 8.391, 11.271], [-6.54, 2.098, 11.271], [-8.72, 0.0, 11.271], [-10.9, -2.098, 11.271], [-2.18, 2.098, 11.271], [-4.36, 0.0, 11.271], [-8.72, 4.195, 11.271], [0.0, 8.391, 11.271], [-2.18, 6.293, 11.271], [-4.36, 4.195, 11.271], [-2.18, 4.195, 11.267], [-2.18, 8.391, 11.267], [-4.36, 6.293, 11.267], [-6.54, 4.195, 11.267], [-8.72, 2.098, 11.267], [-10.9, 0.0, 11.267], [-2.18, 0.0, 11.267], [-4.36, -2.098, 11.267], [-6.54, 8.391, 11.267], [-8.72, 6.293, 11.267], [0.0, 10.488, 11.267], [-4.36, 2.098, 11.267], [-6.54, 0.0, 11.267], [-8.72, -2.098, 11.267], [0.0, 2.098, 11.267], [-4.36, 6.293, 9.166], [-4.36, -2.098, 9.166], [-6.54, 8.391, 9.166], [-8.72, 6.293, 9.166], [0.0, 10.488, 9.166], [-2.18, 8.391, 9.166], [-4.36, 2.098, 9.166], [-6.54, 0.0, 9.166], [-8.72, -2.098, 9.166], [0.0, 2.098, 9.166], [-2.18, 0.0, 9.166], [-6.54, 4.195, 9.166], [-8.72, 2.098, 9.166], [0.0, 6.293, 9.166], [-2.18, 4.195, 9.166], [0.0, 4.195, 9.154], [0.0, 8.391, 9.154], [-2.18, 6.293, 9.154], [-4.36, 4.195, 9.154], [-6.54, 2.098, 9.154], [-8.72, 0.0, 9.154], [0.0, 0.0, 9.154], [-2.18, 10.488, 9.154], [-4.36, 8.391, 9.154], [-6.54, 6.293, 9.154], [-8.72, 4.195, 9.154], [-2.18, 2.098, 9.154], [-4.36, 0.0, 9.154], [-6.54, -2.098, 9.154], [-8.72, -4.195, 9.154], [-2.18, 6.293, 7.173], [-2.18, 10.488, 7.173], [-4.36, 8.391, 7.173], [-6.54, 6.293, 7.173], [-8.72, 4.195, 7.173], [0.0, 8.391, 7.173], [-2.18, 2.098, 7.173], [-4.36, 0.0, 7.173], [-6.54, -2.098, 7.173], [-8.72, -4.195, 7.173], [0.0, 0.0, 7.173], [-4.36, 4.195, 7.173], [-6.54, 2.098, 7.173], [-8.72, 0.0, 7.173], [0.0, 4.195, 7.173], [-8.72, -2.098, 7.0], [-8.72, 2.098, 7.0], [0.0, 6.293, 7.0], [-2.18, 4.195, 7.0], [-4.36, 2.098, 7.0], [-6.54, 0.0, 7.0], [-8.72, 6.293, 7.0], [0.0, 10.488, 7.0], [-2.18, 8.391, 7.0], [-4.36, 6.293, 7.0], [-6.54, 4.195, 7.0], [0.0, 2.098, 7.0], [-2.18, 0.0, 7.0], [-4.36, -2.098, 7.0], [-6.54, 8.391, 7.0]]}, "structure_after_dft": {"cell_A": [[0.0, 12.586, 0.0], [-10.9, -6.293, 0.0], [0.0, 0.0, 28.322]], "symbols": ["Hf", "S", "S", "Hf", "S", "S", "Hf", "S", "S", "Hf", "S", "S", "Hf", "S", "S", "Hf", "S", "S", "Hf", "S", "S", "Hf", "S", "S", "Hf", "S", "S", "Hf", "S", "S", "Hf", "S", "S", "Hf", "S", "S", "Ti", "Ti", "Ti", "Ti", "Ti", "Ti", "Ti", "Ti", "Ti", "Ti", "Ti", "Ti", "Ti", "Ti", "Ti", "N", "N", "N", "N", "N", "N", "N", "N", "N", "N", "N", "N", "N", "N", "N", "Ti", "Ti", "Ti", "Ti", "Ti", "Ti", "Ti", "Ti", "Ti", "Ti", "Ti", "Ti", "Ti", "Ti", "Ti", "N", "N", "N", "N", "N", "N", "N", "N", "N", "N", "N", "N", "N", "N", "N", "Ti", "Ti", "Ti", "Ti", "Ti", "Ti", "Ti", "Ti", "Ti", "Ti", "Ti", "Ti", "Ti", "Ti", "Ti", "N", "N", "N", "N", "N", "N", "N", "N", "N", "N", "N", "N", "N", "N", "N", "Ti", "Ti", "Ti", "Ti", "Ti", "Ti", "Ti", "Ti", "Ti", "Ti", "Ti", "Ti", "Ti", "Ti", "Ti", "N", "N", "N", "N", "N", "N", "N", "N", "N", "N", "N", "N", "N", "N", "N", "Ti", "Ti", "Ti", "Ti", "Ti", "Ti", "Ti", "Ti", "Ti", "Ti", "Ti", "Ti", "Ti", "Ti", "Ti", "N", "N", "N", "N", "N", "N", "N", "N", "N", "N", "N", "N", "N", "N", "N"], "positions_A": [[-18.97, 1.347, 19.774], [-18.992, 3.493, 21.136], [-17.147, 2.393, 18.327], [-15.374, 1.347, 19.818], [-15.369, 3.52, 21.147], [-13.619, 2.391, 18.306], [-17.186, 4.524, 19.69], [-17.199, 6.614, 21.103], [-15.362, 5.611, 18.177], [-19.042, 7.645, 19.696], [-19.036, 9.704, 21.158], [-17.211, 8.695, 18.212], [-13.55, 4.521, 19.687], [-13.53, 6.609, 21.106], [-11.681, 5.572, 18.198], [-15.36, 7.646, 19.7], [-15.361, 9.686, 21.184], [-13.504, 8.692, 18.209], [-17.185, 10.762, 19.795], [-17.188, 12.865, 21.229], [-15.379, 11.786, 18.332], [-9.917, 4.494, 19.717], [-9.912, 6.583, 21.158], [-8.049, 5.511, 18.29], [-11.689, 7.644, 19.699], [-11.7, 9.719, 21.144], [-9.817, 8.682, 18.235], [-13.553, 10.768, 19.776], [-13.548, 12.867, 21.214], [-11.797, 11.82, 18.261], [-9.921, 10.797, 19.699], [-9.934, 12.882, 21.138], [-8.144, 11.882, 18.185], [-11.776, 13.934, 19.749], [-11.754, 16.06, 21.134], [-10.014, 14.975, 18.218], [-0.041, -0.019, 15.46], [-0.019, 4.209, 15.432], [-2.212, 2.109, 15.487], [-4.366, -0.034, 15.479], [-6.545, -2.119, 15.422], [-8.778, -4.193, 15.457], [0.058, 8.396, 15.47], [-2.148, 6.296, 15.431], [-4.365, 4.232, 15.443], [-6.522, 2.11, 15.49], [-8.686, -0.026, 15.469], [-2.17, 10.475, 15.424], [-4.345, 8.387, 15.43], [-6.558, 6.303, 15.423], [-8.7, 4.219, 15.437], [-6.536, 4.217, 15.502], [-6.556, 8.38, 15.468], [-8.746, 6.31, 15.484], [0.01, 10.48, 15.49], [-2.15, 8.381, 15.471], [-4.354, 6.32, 15.48], [-6.526, -0.01, 15.5], [-8.729, -2.116, 15.489], [-0.04, 2.095, 15.485], [-2.203, -0.006, 15.497], [-4.358, -2.13, 15.492], [-8.685, 2.098, 15.492], [0.03, 6.303, 15.487], [-2.187, 4.21, 15.498], [-4.367, 2.102, 15.501], [-8.72, 6.293, 13.409], [-8.72, -2.098, 13.409], [0.0, 2.098, 13.409], [-2.18, 0.0, 13.409], [-4.36, -2.098, 13.409], [-6.54, 8.391, 13.409], [-8.72, 2.098, 13.409], [0.0, 6.293, 13.409], [-2.18, 4.195, 13.409], [-4.36, 2.098, 13.409], [-6.54, 0.0, 13.409], [-10.9, 4.195, 13.409], [-2.18, 8.391, 13.409], [-4.36, 6.293, 13.409], [-6.54, 4.195, 13.409], [-4.36, 4.195, 13.423], [-4.36, 8.391, 13.423], [-6.54, 6.293, 13.423], [-8.72, 4.195, 13.423], [-10.9, 2.098, 13.423], [-2.18, 6.293, 13.423], [-4.36, 0.0, 13.423], [-6.54, -2.098, 13.423], [-8.72, -4.195, 13.423], [-10.9, -6.293, 13.423], [-2.18, 10.488, 13.423], [-6.54, 2.098, 13.423], [-8.72, 0.0, 13.423], [-10.9, -2.098, 13.423], [-2.18, 2.098, 13.423], [-6.54, 6.293, 11.297], [-6.54, -2.098, 11.297], [-8.72, -4.195, 11.297], [-10.9, -6.293, 11.297], [-2.18, 10.488, 11.297], [-4.36, 8.391, 11.297], [-6.54, 2.098, 11.297], [-8.72, 0.0, 11.297], [-10.9, -2.098, 11.297], [-2.18, 2.098, 11.297], [-4.36, 0.0, 11.297], [-8.72, 4.195, 11.297], [0.0, 8.391, 11.297], [-2.18, 6.293, 11.297], [-4.36, 4.195, 11.297], [-2.18, 4.195, 11.304], [-2.18, 8.391, 11.304], [-4.36, 6.293, 11.304], [-6.54, 4.195, 11.304], [-8.72, 2.098, 11.304], [-10.9, 0.0, 11.304], [-2.18, 0.0, 11.304], [-4.36, -2.098, 11.304], [-6.54, 8.391, 11.304], [-8.72, 6.293, 11.304], [0.0, 10.488, 11.304], [-4.36, 2.098, 11.304], [-6.54, 0.0, 11.304], [-8.72, -2.098, 11.304], [0.0, 2.098, 11.304], [-4.36, 6.293, 9.208], [-4.36, -2.098, 9.208], [-6.54, 8.391, 9.208], [-8.72, 6.293, 9.208], [0.0, 10.488, 9.208], [-2.18, 8.391, 9.208], [-4.36, 2.098, 9.208], [-6.54, 0.0, 9.208], [-8.72, -2.098, 9.208], [0.0, 2.098, 9.208], [-2.18, 0.0, 9.208], [-6.54, 4.195, 9.208], [-8.72, 2.098, 9.208], [0.0, 6.293, 9.208], [-2.18, 4.195, 9.208], [0.0, 4.195, 9.194], [0.0, 8.391, 9.194], [-2.18, 6.293, 9.194], [-4.36, 4.195, 9.194], [-6.54, 2.098, 9.194], [-8.72, 0.0, 9.194], [0.0, 0.0, 9.194], [-2.18, 10.488, 9.194], [-4.36, 8.391, 9.194], [-6.54, 6.293, 9.194], [-8.72, 4.195, 9.194], [-2.18, 2.098, 9.194], [-4.36, 0.0, 9.194], [-6.54, -2.098, 9.194], [-8.72, -4.195, 9.194], [-2.18, 6.293, 7.211], [-2.18, 10.488, 7.211], [-4.36, 8.391, 7.211], [-6.54, 6.293, 7.211], [-8.72, 4.195, 7.211], [0.0, 8.391, 7.211], [-2.18, 2.098, 7.211], [-4.36, 0.0, 7.211], [-6.54, -2.098, 7.211], [-8.72, -4.195, 7.211], [0.0, 0.0, 7.211], [-4.36, 4.195, 7.211], [-6.54, 2.098, 7.211], [-8.72, 0.0, 7.211], [0.0, 4.195, 7.211], [-8.72, -2.098, 7.049], [-8.72, 2.098, 7.049], [0.0, 6.293, 7.049], [-2.18, 4.195, 7.049], [-4.36, 2.098, 7.049], [-6.54, 0.0, 7.049], [-8.72, 6.293, 7.049], [0.0, 10.488, 7.049], [-2.18, 8.391, 7.049], [-4.36, 6.293, 7.049], [-6.54, 4.195, 7.049], [0.0, 2.098, 7.049], [-2.18, 0.0, 7.049], [-4.36, -2.098, 7.049], [-6.54, 8.391, 7.049]]}}, {"contact_thickness": "6 planes", "contact_strains": [0.032, -0.007], "area_A2": 137.18, "weight": 0.5, "values": {"electron_barrier_eV": 0.23, "hole_barrier_eV": 1.823, "work_function_of_slab_underside_eV": 2.89, "vacuum_level_change_on_adding_sheet_eV": 2.143, "rigid_work_of_separation_J_per_m2": 0.942, "spacing_between_outer_planes_A": 2.797}, "largest_force_eV_per_A": 0.026, "structure_from_learned_potential": {"cell_A": [[0.0, 12.586, 0.0], [-10.9, -6.293, 0.0], [0.0, 0.0, 30.448]], "symbols": ["Hf", "S", "S", "Hf", "S", "S", "Hf", "S", "S", "Hf", "S", "S", "Hf", "S", "S", "Hf", "S", "S", "Hf", "S", "S", "Hf", "S", "S", "Hf", "S", "S", "Hf", "S", "S", "Hf", "S", "S", "Hf", "S", "S", "Ti", "Ti", "Ti", "Ti", "Ti", "Ti", "Ti", "Ti", "Ti", "Ti", "Ti", "Ti", "Ti", "Ti", "Ti", "N", "N", "N", "N", "N", "N", "N", "N", "N", "N", "N", "N", "N", "N", "N", "Ti", "Ti", "Ti", "Ti", "Ti", "Ti", "Ti", "Ti", "Ti", "Ti", "Ti", "Ti", "Ti", "Ti", "Ti", "N", "N", "N", "N", "N", "N", "N", "N", "N", "N", "N", "N", "N", "N", "N", "Ti", "Ti", "Ti", "Ti", "Ti", "Ti", "Ti", "Ti", "Ti", "Ti", "Ti", "Ti", "Ti", "Ti", "Ti", "N", "N", "N", "N", "N", "N", "N", "N", "N", "N", "N", "N", "N", "N", "N", "Ti", "Ti", "Ti", "Ti", "Ti", "Ti", "Ti", "Ti", "Ti", "Ti", "Ti", "Ti", "Ti", "Ti", "Ti", "N", "N", "N", "N", "N", "N", "N", "N", "N", "N", "N", "N", "N", "N", "N", "Ti", "Ti", "Ti", "Ti", "Ti", "Ti", "Ti", "Ti", "Ti", "Ti", "Ti", "Ti", "Ti", "Ti", "Ti", "N", "N", "N", "N", "N", "N", "N", "N", "N", "N", "N", "N", "N", "N", "N", "Ti", "Ti", "Ti", "Ti", "Ti", "Ti", "Ti", "Ti", "Ti", "Ti", "Ti", "Ti", "Ti", "Ti", "Ti", "N", "N", "N", "N", "N", "N", "N", "N", "N", "N", "N", "N", "N", "N", "N"], "positions_A": [[-18.961, 1.354, 22.029], [-18.979, 3.487, 23.401], [-17.153, 2.402, 20.562], [-15.372, 1.353, 22.047], [-15.37, 3.504, 23.398], [-13.598, 2.402, 20.553], [-17.18, 4.532, 21.954], [-17.186, 6.626, 23.342], [-15.354, 5.583, 20.435], [-19.038, 7.644, 21.93], [-19.014, 9.705, 23.392], [-17.214, 8.681, 20.434], [-13.55, 4.527, 21.964], [-13.544, 6.621, 23.358], [-11.686, 5.562, 20.48], [-15.355, 7.646, 21.91], [-15.362, 9.688, 23.393], [-13.486, 8.682, 20.445], [-17.182, 10.758, 21.999], [-17.176, 12.853, 23.448], [-15.369, 11.804, 20.558], [-9.918, 4.495, 21.985], [-9.905, 6.588, 23.413], [-8.07, 5.529, 20.546], [-11.684, 7.645, 21.959], [-11.711, 9.724, 23.398], [-9.828, 8.689, 20.509], [-13.546, 10.763, 21.998], [-13.557, 12.86, 23.441], [-11.769, 11.829, 20.532], [-9.911, 10.798, 21.977], [-9.922, 12.894, 23.391], [-8.14, 11.862, 20.455], [-11.776, 13.938, 22.007], [-11.752, 16.055, 23.401], [-10.007, 14.983, 20.482], [-0.03, -0.012, 17.527], [-0.009, 4.2, 17.512], [-2.208, 2.108, 17.557], [-4.365, -0.026, 17.546], [-6.546, -2.115, 17.505], [-8.758, -4.195, 17.522], [0.043, 8.394, 17.533], [-2.158, 6.295, 17.512], [-4.361, 4.217, 17.518], [-6.523, 2.11, 17.562], [-8.693, -0.017, 17.535], [-2.171, 10.475, 17.507], [-4.352, 8.388, 17.507], [-6.552, 6.299, 17.508], [-8.712, 4.206, 17.515], [-6.535, 4.213, 17.621], [-6.55, 8.384, 17.59], [-8.738, 6.305, 17.607], [0.007, 10.483, 17.613], [-2.159, 8.385, 17.596], [-4.356, 6.314, 17.598], [-6.528, -0.007, 17.623], [-8.724, -2.111, 17.611], [-0.028, 2.097, 17.613], [-2.195, -0.004, 17.62], [-4.358, -2.123, 17.61], [-8.692, 2.099, 17.619], [0.024, 6.3, 17.614], [-2.184, 4.208, 17.619], [-4.363, 2.102, 17.627], [-8.72, 6.293, 15.494], [-8.72, -2.098, 15.494], [0.0, 2.098, 15.494], [-2.18, 0.0, 15.494], [-4.36, -2.098, 15.494], [-6.54, 8.391, 15.494], [-8.72, 2.098, 15.494], [0.0, 6.293, 15.494], [-2.18, 4.195, 15.494], [-4.36, 2.098, 15.494], [-6.54, 0.0, 15.494], [-10.9, 4.195, 15.494], [-2.18, 8.391, 15.494], [-4.36, 6.293, 15.494], [-6.54, 4.195, 15.494], [-4.36, 4.195, 15.513], [-4.36, 8.391, 15.513], [-6.54, 6.293, 15.513], [-8.72, 4.195, 15.513], [-10.9, 2.098, 15.513], [-2.18, 6.293, 15.513], [-4.36, 0.0, 15.513], [-6.54, -2.098, 15.513], [-8.72, -4.195, 15.513], [-10.9, -6.293, 15.513], [-2.18, 10.488, 15.513], [-6.54, 2.098, 15.513], [-8.72, 0.0, 15.513], [-10.9, -2.098, 15.513], [-2.18, 2.098, 15.513], [-6.54, 6.293, 13.415], [-6.54, -2.098, 13.415], [-8.72, -4.195, 13.415], [-10.9, -6.293, 13.415], [-2.18, 10.488, 13.415], [-4.36, 8.391, 13.415], [-6.54, 2.098, 13.415], [-8.72, 0.0, 13.415], [-10.9, -2.098, 13.415], [-2.18, 2.098, 13.415], [-4.36, 0.0, 13.415], [-8.72, 4.195, 13.415], [0.0, 8.391, 13.415], [-2.18, 6.293, 13.415], [-4.36, 4.195, 13.415], [-2.18, 4.195, 13.364], [-2.18, 8.391, 13.364], [-4.36, 6.293, 13.364], [-6.54, 4.195, 13.364], [-8.72, 2.098, 13.364], [-10.9, 0.0, 13.364], [-2.18, 0.0, 13.364], [-4.36, -2.098, 13.364], [-6.54, 8.391, 13.364], [-8.72, 6.293, 13.364], [0.0, 10.488, 13.364], [-4.36, 2.098, 13.364], [-6.54, 0.0, 13.364], [-8.72, -2.098, 13.364], [0.0, 2.098, 13.364], [-4.36, 6.293, 11.247], [-4.36, -2.098, 11.247], [-6.54, 8.391, 11.247], [-8.72, 6.293, 11.247], [0.0, 10.488, 11.247], [-2.18, 8.391, 11.247], [-4.36, 2.098, 11.247], [-6.54, 0.0, 11.247], [-8.72, -2.098, 11.247], [0.0, 2.098, 11.247], [-2.18, 0.0, 11.247], [-6.54, 4.195, 11.247], [-8.72, 2.098, 11.247], [0.0, 6.293, 11.247], [-2.18, 4.195, 11.247], [0.0, 4.195, 11.289], [0.0, 8.391, 11.289], [-2.18, 6.293, 11.289], [-4.36, 4.195, 11.289], [-6.54, 2.098, 11.289], [-8.72, 0.0, 11.289], [0.0, 0.0, 11.289], [-2.18, 10.488, 11.289], [-4.36, 8.391, 11.289], [-6.54, 6.293, 11.289], [-8.72, 4.195, 11.289], [-2.18, 2.098, 11.289], [-4.36, 0.0, 11.289], [-6.54, -2.098, 11.289], [-8.72, -4.195, 11.289], [-2.18, 6.293, 9.168], [-2.18, 10.488, 9.168], [-4.36, 8.391, 9.168], [-6.54, 6.293, 9.168], [-8.72, 4.195, 9.168], [0.0, 8.391, 9.168], [-2.18, 2.098, 9.168], [-4.36, 0.0, 9.168], [-6.54, -2.098, 9.168], [-8.72, -4.195, 9.168], [0.0, 0.0, 9.168], [-4.36, 4.195, 9.168], [-6.54, 2.098, 9.168], [-8.72, 0.0, 9.168], [0.0, 4.195, 9.168], [-8.72, -2.098, 9.15], [-8.72, 2.098, 9.15], [0.0, 6.293, 9.15], [-2.18, 4.195, 9.15], [-4.36, 2.098, 9.15], [-6.54, 0.0, 9.15], [-8.72, 6.293, 9.15], [0.0, 10.488, 9.15], [-2.18, 8.391, 9.15], [-4.36, 6.293, 9.15], [-6.54, 4.195, 9.15], [0.0, 2.098, 9.15], [-2.18, 0.0, 9.15], [-4.36, -2.098, 9.15], [-6.54, 8.391, 9.15], [0.0, 6.293, 7.174], [0.0, 10.488, 7.174], [-2.18, 8.391, 7.174], [-4.36, 6.293, 7.174], [-6.54, 4.195, 7.174], [-8.72, 2.098, 7.174], [0.0, 2.098, 7.174], [-2.18, 0.0, 7.174], [-4.36, -2.098, 7.174], [-6.54, 8.391, 7.174], [-8.72, 6.293, 7.174], [-2.18, 4.195, 7.174], [-4.36, 2.098, 7.174], [-6.54, 0.0, 7.174], [-8.72, -2.098, 7.174], [-6.54, -2.098, 7.0], [-6.54, 2.098, 7.0], [-8.72, 0.0, 7.0], [0.0, 4.195, 7.0], [-2.18, 2.098, 7.0], [-4.36, 0.0, 7.0], [-6.54, 6.293, 7.0], [-8.72, 4.195, 7.0], [0.0, 8.391, 7.0], [-2.18, 6.293, 7.0], [-4.36, 4.195, 7.0], [-8.72, -4.195, 7.0], [0.0, 0.0, 7.0], [-2.18, 10.488, 7.0], [-4.36, 8.391, 7.0]]}, "structure_after_dft": {"cell_A": [[0.0, 12.586, 0.0], [-10.9, -6.293, 0.0], [0.0, 0.0, 30.448]], "symbols": ["Hf", "S", "S", "Hf", "S", "S", "Hf", "S", "S", "Hf", "S", "S", "Hf", "S", "S", "Hf", "S", "S", "Hf", "S", "S", "Hf", "S", "S", "Hf", "S", "S", "Hf", "S", "S", "Hf", "S", "S", "Hf", "S", "S", "Ti", "Ti", "Ti", "Ti", "Ti", "Ti", "Ti", "Ti", "Ti", "Ti", "Ti", "Ti", "Ti", "Ti", "Ti", "N", "N", "N", "N", "N", "N", "N", "N", "N", "N", "N", "N", "N", "N", "N", "Ti", "Ti", "Ti", "Ti", "Ti", "Ti", "Ti", "Ti", "Ti", "Ti", "Ti", "Ti", "Ti", "Ti", "Ti", "N", "N", "N", "N", "N", "N", "N", "N", "N", "N", "N", "N", "N", "N", "N", "Ti", "Ti", "Ti", "Ti", "Ti", "Ti", "Ti", "Ti", "Ti", "Ti", "Ti", "Ti", "Ti", "Ti", "Ti", "N", "N", "N", "N", "N", "N", "N", "N", "N", "N", "N", "N", "N", "N", "N", "Ti", "Ti", "Ti", "Ti", "Ti", "Ti", "Ti", "Ti", "Ti", "Ti", "Ti", "Ti", "Ti", "Ti", "Ti", "N", "N", "N", "N", "N", "N", "N", "N", "N", "N", "N", "N", "N", "N", "N", "Ti", "Ti", "Ti", "Ti", "Ti", "Ti", "Ti", "Ti", "Ti", "Ti", "Ti", "Ti", "Ti", "Ti", "Ti", "N", "N", "N", "N", "N", "N", "N", "N", "N", "N", "N", "N", "N", "N", "N", "Ti", "Ti", "Ti", "Ti", "Ti", "Ti", "Ti", "Ti", "Ti", "Ti", "Ti", "Ti", "Ti", "Ti", "Ti", "N", "N", "N", "N", "N", "N", "N", "N", "N", "N", "N", "N", "N", "N", "N"], "positions_A": [[-18.963, 1.353, 21.879], [-18.982, 3.496, 23.24], [-17.141, 2.397, 20.423], [-15.366, 1.354, 21.917], [-15.362, 3.523, 23.248], [-13.606, 2.396, 20.405], [-17.178, 4.53, 21.789], [-17.19, 6.619, 23.2], [-15.354, 5.611, 20.273], [-19.035, 7.649, 21.796], [-19.024, 9.71, 23.256], [-17.206, 8.696, 20.305], [-13.543, 4.526, 21.789], [-13.526, 6.614, 23.206], [-11.673, 5.578, 20.3], [-15.353, 7.65, 21.794], [-15.355, 9.69, 23.278], [-13.494, 8.694, 20.304], [-17.178, 10.765, 21.887], [-17.179, 12.867, 23.325], [-15.37, 11.794, 20.428], [-9.91, 4.498, 21.82], [-9.904, 6.588, 23.26], [-8.045, 5.52, 20.389], [-11.681, 7.648, 21.803], [-11.696, 9.724, 23.246], [-9.812, 8.688, 20.337], [-13.545, 10.77, 21.873], [-13.543, 12.869, 23.313], [-11.786, 11.828, 20.364], [-9.912, 10.8, 21.805], [-9.924, 12.888, 23.242], [-8.138, 11.885, 20.286], [-11.767, 13.939, 21.856], [-11.747, 16.065, 23.238], [-10.007, 14.981, 20.32], [-0.039, -0.018, 17.535], [-0.016, 4.207, 17.509], [-2.211, 2.109, 17.562], [-4.366, -0.031, 17.554], [-6.544, -2.12, 17.5], [-8.776, -4.193, 17.531], [0.057, 8.396, 17.543], [-2.148, 6.297, 17.508], [-4.364, 4.231, 17.519], [-6.522, 2.11, 17.565], [-8.687, -0.024, 17.544], [-2.172, 10.473, 17.502], [-4.347, 8.387, 17.506], [-6.559, 6.303, 17.501], [-8.704, 4.217, 17.513], [-6.536, 4.216, 17.58], [-6.556, 8.38, 17.549], [-8.746, 6.309, 17.565], [0.009, 10.48, 17.57], [-2.152, 8.382, 17.553], [-4.354, 6.318, 17.56], [-6.526, -0.009, 17.581], [-8.728, -2.115, 17.57], [-0.039, 2.095, 17.567], [-2.202, -0.006, 17.578], [-4.358, -2.129, 17.572], [-8.686, 2.098, 17.573], [0.03, 6.302, 17.568], [-2.187, 4.21, 17.578], [-4.367, 2.102, 17.582], [-8.72, 6.293, 15.484], [-8.72, -2.098, 15.484], [0.0, 2.098, 15.484], [-2.18, 0.0, 15.484], [-4.36, -2.098, 15.484], [-6.54, 8.391, 15.484], [-8.72, 2.098, 15.484], [0.0, 6.293, 15.484], [-2.18, 4.195, 15.484], [-4.36, 2.098, 15.484], [-6.54, 0.0, 15.484], [-10.9, 4.195, 15.484], [-2.18, 8.391, 15.484], [-4.36, 6.293, 15.484], [-6.54, 4.195, 15.484], [-4.36, 4.195, 15.52], [-4.36, 8.391, 15.52], [-6.54, 6.293, 15.52], [-8.72, 4.195, 15.52], [-10.9, 2.098, 15.52], [-2.18, 6.293, 15.52], [-4.36, 0.0, 15.52], [-6.54, -2.098, 15.52], [-8.72, -4.195, 15.52], [-10.9, -6.293, 15.52], [-2.18, 10.488, 15.52], [-6.54, 2.098, 15.52], [-8.72, 0.0, 15.52], [-10.9, -2.098, 15.52], [-2.18, 2.098, 15.52], [-6.54, 6.293, 13.412], [-6.54, -2.098, 13.412], [-8.72, -4.195, 13.412], [-10.9, -6.293, 13.412], [-2.18, 10.488, 13.412], [-4.36, 8.391, 13.412], [-6.54, 2.098, 13.412], [-8.72, 0.0, 13.412], [-10.9, -2.098, 13.412], [-2.18, 2.098, 13.412], [-4.36, 0.0, 13.412], [-8.72, 4.195, 13.412], [0.0, 8.391, 13.412], [-2.18, 6.293, 13.412], [-4.36, 4.195, 13.412], [-2.18, 4.195, 13.373], [-2.18, 8.391, 13.373], [-4.36, 6.293, 13.373], [-6.54, 4.195, 13.373], [-8.72, 2.098, 13.373], [-10.9, 0.0, 13.373], [-2.18, 0.0, 13.373], [-4.36, -2.098, 13.373], [-6.54, 8.391, 13.373], [-8.72, 6.293, 13.373], [0.0, 10.488, 13.373], [-4.36, 2.098, 13.373], [-6.54, 0.0, 13.373], [-8.72, -2.098, 13.373], [0.0, 2.098, 13.373], [-4.36, 6.293, 11.272], [-4.36, -2.098, 11.272], [-6.54, 8.391, 11.272], [-8.72, 6.293, 11.272], [0.0, 10.488, 11.272], [-2.18, 8.391, 11.272], [-4.36, 2.098, 11.272], [-6.54, 0.0, 11.272], [-8.72, -2.098, 11.272], [0.0, 2.098, 11.272], [-2.18, 0.0, 11.272], [-6.54, 4.195, 11.272], [-8.72, 2.098, 11.272], [0.0, 6.293, 11.272], [-2.18, 4.195, 11.272], [0.0, 4.195, 11.314], [0.0, 8.391, 11.314], [-2.18, 6.293, 11.314], [-4.36, 4.195, 11.314], [-6.54, 2.098, 11.314], [-8.72, 0.0, 11.314], [0.0, 0.0, 11.314], [-2.18, 10.488, 11.314], [-4.36, 8.391, 11.314], [-6.54, 6.293, 11.314], [-8.72, 4.195, 11.314], [-2.18, 2.098, 11.314], [-4.36, 0.0, 11.314], [-6.54, -2.098, 11.314], [-8.72, -4.195, 11.314], [-2.18, 6.293, 9.214], [-2.18, 10.488, 9.214], [-4.36, 8.391, 9.214], [-6.54, 6.293, 9.214], [-8.72, 4.195, 9.214], [0.0, 8.391, 9.214], [-2.18, 2.098, 9.214], [-4.36, 0.0, 9.214], [-6.54, -2.098, 9.214], [-8.72, -4.195, 9.214], [0.0, 0.0, 9.214], [-4.36, 4.195, 9.214], [-6.54, 2.098, 9.214], [-8.72, 0.0, 9.214], [0.0, 4.195, 9.214], [-8.72, -2.098, 9.178], [-8.72, 2.098, 9.178], [0.0, 6.293, 9.178], [-2.18, 4.195, 9.178], [-4.36, 2.098, 9.178], [-6.54, 0.0, 9.178], [-8.72, 6.293, 9.178], [0.0, 10.488, 9.178], [-2.18, 8.391, 9.178], [-4.36, 6.293, 9.178], [-6.54, 4.195, 9.178], [0.0, 2.098, 9.178], [-2.18, 0.0, 9.178], [-4.36, -2.098, 9.178], [-6.54, 8.391, 9.178], [0.0, 6.293, 7.212], [0.0, 10.488, 7.212], [-2.18, 8.391, 7.212], [-4.36, 6.293, 7.212], [-6.54, 4.195, 7.212], [-8.72, 2.098, 7.212], [0.0, 2.098, 7.212], [-2.18, 0.0, 7.212], [-4.36, -2.098, 7.212], [-6.54, 8.391, 7.212], [-8.72, 6.293, 7.212], [-2.18, 4.195, 7.212], [-4.36, 2.098, 7.212], [-6.54, 0.0, 7.212], [-8.72, -2.098, 7.212], [-6.54, -2.098, 7.048], [-6.54, 2.098, 7.048], [-8.72, 0.0, 7.048], [0.0, 4.195, 7.048], [-2.18, 2.098, 7.048], [-4.36, 0.0, 7.048], [-6.54, 6.293, 7.048], [-8.72, 4.195, 7.048], [0.0, 8.391, 7.048], [-2.18, 6.293, 7.048], [-4.36, 4.195, 7.048], [-8.72, -4.195, 7.048], [0.0, 0.0, 7.048], [-2.18, 10.488, 7.048], [-4.36, 8.391, 7.048]]}}], "notes_on_the_results": {"known_limit": "For monolayer HfS₂ on TiN(100), the barriers depend on where in the sheet its HSE06 edges are lined up. If r²SCAN+rVV10's potential is read at the face that is away from the contact, in place of the innermost atoms, the electron barrier is about 0.12 eV lower, and the hole barrier as much higher, which is 6% of the sheet's gap. Which reading is the better is untested here, so that is an uncertainty, and not a correction. Both come from the same runs of our DFT code, and differ because the contact doesn't shift the potential evenly through the sheet.", "notes": ["in the slab's own method the sheet's conduction edge lies at +0.05 eV from the Fermi level, so with 0.1 eV of smearing electrons enter that band and hold the Fermi level there; the electron barrier uses HSE06's edge with its spin–orbit shift, which lies at +0.19 eV from that one", "some of the sheet's atoms lie about a bond's length from the contact's, so mixed states may lie in its gap"]}, "run_times": ["starting structure from the learned potential PET-MAD, 2 runs (186 to 216 atoms): 58 to 63 s each on 16 vCPUs (AMD EPYC).", "r²SCAN+rVV10 relaxation in our DFT code, 2 runs (186 to 216 atoms): 385 to 1,017 s each on 60 vCPUs (AMD EPYC, Intel Xeon).", "r²SCAN+rVV10 single point in our DFT code, 2 runs (186 to 216 atoms): 256 to 470 s each on 60 vCPUs (AMD EPYC).", "r²SCAN+rVV10 single points on the whole and its two parts in our DFT code, 2 runs (186 to 216 atoms): 322 to 332 s each on 60 vCPUs (AMD EPYC)."]}